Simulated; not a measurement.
{"formula": "Ca2Pt6B", "space_group": "Fm-3m", "property": "plasma frequency and Fermi velocity", "method": {"name": "r²SCAN", "program": "The DFT code and BoltzTraP2 26.3.1", "known_error": "In our tests on 28 metals, its plasma frequencies missed the measured ones by 13% in the median and were mostly too high, most of all in the magnets Fe and FeSn, at 1.7 and 2.6 times the measured."}, "notes": ["BoltzTraP2 interpolated the bands from 2168 irreducible k-points. The sums over the Fermi surface are at 300 K, without spin–orbit coupling. The plasma frequency is Drude's, unscreened. All electrons are taken to have one mean free path λ, which isn't calculated. Correlations that make electrons heavier are left out."], "values": {"plasma_frequency_eV": 4.09, "rms_fermi_velocity_1e5_m_per_s": 4.67, "resistivity_times_mean_free_path_1e-16_ohm_m2": 16.5}, "structure": {"cell": {"a": 8.307}, "sites": [["Ca", "8c", 0.25, 0.25, 0.25], ["Pt", "24e", 0.2573, 0, 0], ["B", "4a", 0, 0, 0]], "relaxed_in": "r²SCAN", "starting_structure": "a calculated one from the Alexandria database"}, "ground_state": {"method": "r²SCAN", "program": "dft", "energy_above_hull_meV_per_atom": 22, "magnetic_order": "none"}, "notes_on_the_results": {"notes": ["On their own k-mesh, these sums have 0.47 states per eV and atom at the Fermi level."]}, "run_times": {"this_property": ["r²SCAN single point with band energies, 3 runs (9 atoms, 7×7×7 k-mesh): from 12 s (bands at 29 k-points) to 27 s (bands at 145 k-points) on 4 vCPUs (AMD EPYC), summing to 53 s.", "r²SCAN single point with band energies, 9 runs (9 atoms, 7×7×7 k-mesh): from 12 s (bands at 328 k-points) to 25 s (bands at 1,084 k-points) on 16 vCPUs (AMD EPYC), summing to 2.5 min.", "BoltzTraP2, band interpolation and Boltzmann transport, 6 runs (9 atoms, 9 bands): from 6 s (29 irreducible k-points) to 64 s (2,168 irreducible k-points) on 4 vCPUs (AMD EPYC), summing to 1.8 min.", "Together these used 51 vCPU-minutes."]}}